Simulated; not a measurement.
{"formula": "ScCoPdGa", "space_group": "F-43m", "property": "plasma frequency and Fermi velocity", "method": {"name": "r²SCAN", "program": "The DFT code and BoltzTraP2 26.3.1", "known_error": "In our tests on 28 metals, its plasma frequencies missed the measured ones by 13% in the median and were mostly too high, most of all in the magnets Fe and FeSn, at 1.7 and 2.6 times the measured."}, "notes": ["BoltzTraP2 interpolated the bands from 168 irreducible k-points. The sums over the Fermi surface are at 300 K, without spin–orbit coupling, averaged over magnetic domains. The plasma frequency is Drude's, unscreened. All electrons are taken to have one mean free path λ, which isn't calculated. Correlations that make electrons heavier are left out.", "These are the figures of the magnetic order that is given, and can change much with that order.", "The remaining notes are on the crystal's structure and ground state.", "r²SCAN puts the magnetic metals Cr, Fe and Co too low in energy beside many of their compounds, so one that has been made can seem unstable, most of all where that element is among its competing phases.", "r²SCAN can give a metal moments that are too large, or that the real one lacks, and can choose the wrong order."], "structure": {"cell": {"a": 6.195}, "sites": [["Sc", "4a", 0, 0, 0], ["Co", "4c", 0.25, 0.25, 0.25], ["Pd", "4d", 0.75, 0.75, 0.75], ["Ga", "4b", 0.5, 0.5, 0.5]], "relaxed_in": "r²SCAN", "starting_structure": "a calculated one from the Open Quantum Materials Database"}, "values": {"plasma_frequency_eV": 4.04, "rms_fermi_velocity_1e5_m_per_s": 5.51, "resistivity_times_mean_free_path_1e-16_ohm_m2": 17.0}, "ground_state": {"method": "r²SCAN", "program": "dft", "energy_above_hull_meV_per_atom": 44, "magnetic_order": "antiferromagnetic"}, "notes_on_the_results": {"notes": ["On their own k-mesh, these sums have 0.31 states per eV and atom at the Fermi level."]}, "run_times": {"this_property": ["r²SCAN single point with band energies, 3 runs (8 atoms, 720 k-points, spin-polarised): from 16 s (bands at 75 k-points) to 35 s (bands at 320 k-points) on 16 vCPUs (AMD EPYC), summing to 74 s.", "BoltzTraP2, band interpolation and Boltzmann transport, 2 runs (8 atoms, 10 bands): 7 s (75 irreducible k-points) and 7 s (168 irreducible k-points) on 4 vCPUs (Intel Xeon).", "Together these used 21 vCPU-minutes."]}}